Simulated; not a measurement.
{"material": "P6/mmm YSi₂(11-20) on Fm-3m Co₂FeAl(111)", "family": "joints between two conductors", "design": {"substrate": "Co2FeAl", "film": "YSi2 P6/mmm", "fit": 1}, "method": "One abrupt interface between two stoichiometric slabs in vacuum, at 0 K, with the film strained to the substrate. Indices are on the axes of each space group's standard setting. Each crystal was relaxed beforehand in r²SCAN+rVV10 in VASP. The learned potential PET-MAD ranked its faces and endings, and with D3 chose the arrangement, and but for magnetic metals and some other magnets set the film's thinning and inner displacements and each slab's far face, which DFT holds as they are. r²SCAN+rVV10 in our DFT code (PAW, 480 eV, dipole correction) relaxed up to 6 Å on each side of the interface, and the same atoms of each slab alone, for up to three pairs of endings. The values are those of the pair with the highest work of separation less the cost of its two cuts, which is the potential's less what the bare slabs gain in DFT.", "check_against_measurements": {"summary": "The works were compared with published values for 30 pairs. The 6 pairs of solid elements, whose values rest on estimated surface energies, were 0.27 J/m² off (root mean square), but the 24 of a metal on a carbide, nitride or boride, mostly measured as liquid drops and then raised by 28% (the median by which the solid metals' calculated surface energies exceed their liquids' measured surface tensions), were 1.3 J/m² too high on average, and their differences hardly beat predicting none (1.15 against 1.26 J/m²). The work functions of 41 faces, nearly all of elements, were 0.31 eV off, and 0.11 eV too low on average. Works between other compounds, and the distance, are unchecked. About a fifth of the library was added after this comparison: most of its magnets, ordered alloys and semimetals, every crystal of over 24 atoms, and those with Pr, Nd or a noble gas.", "properties": {"work of separation": {"bar": "missed, with an error in a change of 1.18 J/m², against a bar of 0.45 and 1.44 for predicting no change", "least_change_taken_as_resolved": "1.45 J/m²"}, "contact potential": {"bar": "missed, with an error in a change of 0.41 eV, against a bar of 0.30 and 0.82 for predicting no change", "least_change_taken_as_resolved": "0.45 eV"}}}, "warnings": ["Nothing tests how far the two crystals would react in time, or whether this interface could be grown. Other faces, endings or oxygen contents can give very different values."], "substrate": {"formula": "Co2FeAl", "space_group": "Fm-3m", "lattice_lengths_A": [5.644, 5.644, 5.644], "face": "(111)", "cells_in_the_ending": 1, "outer_planes_before_relaxing": "Co, Fe at 0.8 Å, Co at 1.6 Å, Al at 2.4 Å", "on_the_relaxed_bare_face": "each element's outermost atom lies at a depth of 0.0 Å for Co, 0.8 Å for Fe and 2.4 Å for Al", "bare_work_function_eV": 4.04}, "film": {"formula": "YSi2", "space_group": "P6/mmm", "lattice_lengths_A": [4.067, 4.067, 3.975], "face": "(11-20)", "cells_in_the_ending": 1, "outer_planes_before_relaxing": "YSi₂, YSi₂ at 2.0 Å", "on_the_relaxed_bare_face": "each element's outermost atom lies at a depth of 0.0 Å for Si and 0.3 Å for Y", "note": "The lattice lengths are the unstrained crystal's, and the bare levels the strained film's.", "bare_work_function_eV": 3.8}, "fit": "1 cell of YSi₂(11-20) on 2 of Co₂FeAl(111), with [0001] along [10-1], in 27.6 Å² and 50 atoms; the film is strained by +0.4% and −1.9% in the plane and +1.4% along its normal", "values": {"work_of_separation_J_per_m2": 4.08, "shortest_distance_across_A": 2.22, "contact_potential_eV": -0.24}, "standard_errors": {"work_of_separation_J_per_m2": 0.38, "contact_potential_eV": 0.12, "shortest_distance_across_A": 0.02}, "definitions": {"work_of_separation_J_per_m2": "The energy to part the interface into two relaxed slabs, with the film still strained.", "shortest_distance_across_A": "The shortest distance between an atom of the substrate and one of the film.", "contact_potential_eV": "The film's work function less the substrate's, on the bare faces that join.", "standard_errors": "Rough allowances for tied endings, a field in a slab, charge in r²SCAN's bands or a semimetal's gap on the k-mesh. They aren't statistical, and leave out the method's own error."}, "search": ["the learned potential PET-MAD, with D3's dispersion, relaxed 30 placings of 3 pairs of endings, and has a work of separation of 4.17 J/m² for this one", "Co₂FeAl ends, before relaxing and in one cell of its face, in Co, Fe at 0.8 Å, Co at 1.6 Å, Al at 2.4 Å", "YSi₂ ends, before relaxing and in one cell of its face, in YSi₂, YSi₂ at 2.0 Å", "the potential has no spin, and was given Ni in place of Co and Cr in place of Fe", "in the search, ferromagnetic Co₂FeAl kept its bulk's structure throughout"], "other_endings": ["in the same DFT with Co₂FeAl ending in Fe, Co at 0.8 Å, Al at 1.6 Å, Co at 2.4 Å, which ranks 0.97 J/m² behind: contact potential −0.47 eV and work of separation 3.32 J/m², with a bare work function of 4.27 eV for Co₂FeAl and Si–Co nearest across (its joined cell's furthest atom, of Si, moved 0.52 Å)", "another pair of endings ties with the first, in this ranking or in the potential's alone, so its values could have come first"], "bonding": "shortest distance across 2.22 Å (Si–Co, the film's atom first); contacts within 1.17 times their covalent radii and 0.7 Å of both atoms' shortest: Si–Co 21.8 per nm² at 2.22–2.51 Å, Si–Fe 10.9 per nm² at 2.33–2.66 Å, Y–Co 10.9 per nm² at 2.71–3.21 Å, Y–Fe 3.6 per nm² at 2.97 Å", "structure": {"cell_A": [[3.991, 0.0, 0.0], [0.0, 6.912, 0.0], [0.0, 0.0, 38.4]], "symbols": "Al Co Fe Co Al Co Fe Co Al Co Fe Co Al Co Fe Co Al Co Fe Co Al Co Fe Co Al Co Fe Co Al Co Fe Co Y Si Si Y Si Si Y Si Si Y Si Si Y Si Si Y Si Si", "substrate_atoms": 32, "positions_from_the_learned_potential_A": [[2.0, 1.15, 7.27], [0.0, 2.3, 8.08], [0.0, 0.0, 8.9], [2.0, 1.15, 9.71], [0.0, 2.3, 10.53], [0.0, 0.0, 11.34], [2.0, 1.15, 12.15], [0.0, 2.3, 12.97], [0.0, 0.0, 13.78], [2.0, 1.15, 14.6], [0.0, 2.3, 15.41], [0.0, 0.0, 16.23], [2.0, 1.15, 17.04], [0.0, 2.3, 17.86], [0.0, 0.0, 18.67], [2.0, 1.15, 19.49], [3.99, 4.61, 7.27], [2.0, 5.76, 8.08], [2.0, 3.46, 8.9], [3.99, 4.61, 9.71], [2.0, 5.76, 10.53], [2.0, 3.46, 11.34], [0.0, 4.61, 12.15], [2.0, 5.76, 12.97], [2.0, 3.46, 13.78], [0.0, 4.61, 14.6], [2.0, 5.76, 15.41], [2.0, 3.46, 16.23], [0.0, 4.61, 17.04], [2.0, 5.76, 17.86], [2.0, 3.46, 18.67], [0.0, 4.61, 19.49], [1.86, 2.02, 30.85], [3.86, 4.27, 31.13], [3.86, 6.68, 31.13], [1.86, 5.47, 29.05], [3.86, 0.83, 29.03], [3.86, 3.2, 29.03], [1.87, 2.01, 26.97], [3.87, 4.32, 26.99], [3.86, 6.62, 27.0], [1.88, 5.46, 24.97], [3.86, 0.87, 24.98], [3.86, 3.2, 24.95], [1.86, 1.99, 23.03], [3.88, 4.19, 22.81], [3.88, 6.59, 22.96], [1.91, 5.53, 21.1], [0.03, 0.79, 20.84], [3.28, 2.96, 20.66]], "relaxed_positions_A": [[2.0, 1.15, 7.27], [0.0, 2.3, 8.08], [0.0, 0.0, 8.9], [2.0, 1.15, 9.71], [0.0, 2.3, 10.53], [0.0, 0.0, 11.34], [2.0, 1.15, 12.15], [0.0, 2.3, 12.97], [0.0, 0.0, 13.78], [2.0, 1.15, 14.62], [0.0, 2.31, 15.41], [0.0, 0.02, 16.24], [2.0, 1.16, 17.12], [0.0, 2.31, 17.91], [0.0, -0.0, 18.59], [2.0, 1.22, 19.77], [3.99, 4.61, 7.27], [2.0, 5.76, 8.08], [2.0, 3.46, 8.9], [3.99, 4.61, 9.71], [2.0, 5.76, 10.53], [2.0, 3.46, 11.34], [0.0, 4.61, 12.15], [2.0, 5.76, 12.97], [2.0, 3.46, 13.78], [0.0, 4.61, 14.58], [2.0, 5.77, 15.42], [2.0, 3.44, 16.24], [0.0, 4.62, 16.98], [2.0, 5.77, 17.94], [2.0, 3.45, 18.67], [-0.0, 4.69, 19.32], [1.99, 1.85, 30.81], [3.99, 4.1, 31.08], [3.99, 6.51, 31.09], [2.0, 5.3, 29.01], [3.99, 0.66, 28.99], [3.99, 3.03, 28.98], [2.0, 1.84, 26.93], [4.0, 4.15, 26.95], [3.99, 6.45, 26.95], [2.0, 5.21, 24.99], [3.99, 0.63, 24.88], [3.99, 2.96, 24.91], [2.0, 1.65, 22.94], [3.99, 3.77, 22.7], [3.99, 6.17, 22.98], [2.0, 5.16, 21.1], [0.0, 0.37, 20.89], [4.01, 2.66, 20.23]], "largest_force_eV_per_A": 0.076}, "run_times": ["structure search with the learned potential PET-MAD and D3 (50 atoms): 107 s on 16 vCPUs (AMD EPYC).", "r²SCAN+rVV10 relaxation of a slab in our DFT code, 5 runs (18 to 50 atoms): 30 to 1,071 s each on 16 vCPUs (AMD EPYC).", "r²SCAN+rVV10 single point of a slab in our DFT code, 5 runs (18 to 50 atoms): 15 to 352 s each on 16 vCPUs (AMD EPYC)."]}